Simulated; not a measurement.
{"formula": "NaMnPaN3", "space_group": "C2/m", "property": "refractive index and optical absorption", "method": {"name": "r²SCAN by independent particles, moved to HSE06's gap, without excitons, local fields, phonons or spin–orbit coupling", "program": "dft", "known_error": "We have no test on magnets, and in our tests on 54 other crystals with direct gaps over 1.2 eV, it missed the refractive index measured below the gap by 3% on average."}, "notes": ["HSE06 can hold up moments and open a false gap in a compound that is really a metal, as many with one d electron or a mixed valence are.", "The onsets share the error of HSE06's gap. In our tests on 44 magnetic insulators of 3d metals, HSE06 missed the measured gap, mostly an edge of absorption, by 0.7 eV on average, and was usually too wide.", "The remaining notes are on the crystal's structure and ground state.", "Few compounds of Pa have been made, so a missing competing phase is likelier than usual.", "r²SCAN can choose the wrong magnetic order, or give one to a crystal that really has none."], "caution": "Some of these results are doubtful; see the notes after them.", "structure": {"cell": {"a": 12.982, "b": 3.768, "c": 6.723, "beta": 104.79}, "sites": [["Na", "4i", 0.1516, 0, 0.0751], ["Mn", "4i", 0.4933, 0, 0.7456], ["Pa", "4i", 0.1519, 0, 0.5909], ["N", "4i", 0.0081, 0, 0.2893], ["N", "4i", 0.3317, 0, 0.6257], ["N", "4i", 0.352, 0, 0.2121]], "relaxed_in": "r²SCAN", "starting_structure": "a calculated one from the Alexandria database"}, "values": {"refractive_index_at_long_wavelengths": 2.94, "electronic_permittivity": 8.62, "refractive_index_at_589_nm": 3.38, "refractive_index_at_589_nm_by_polarisation": {"perpendicular to the ab plane": 2.94, "along a": 3.33, "along b": 3.82}, "birefringence_at_long_wavelengths": 0.539, "birefringence_at_589_nm": 0.88, "abbe_number": null, "onset_of_direct_absorption_at_1_per_μm_eV": 1.53, "onset_above_band_gap_eV": 0.13, "onset_of_direct_absorption_at_10_per_μm_eV": 2.5, "direct_absorption_at_589_nm_per_μm": 5.5, "efficiency_of_an_ideal_solar_cell_0.5_μm_thick_by_direct_absorption_percent": 27.0}, "ground_state": {"method": "r²SCAN", "program": "dft", "energy_above_hull_meV_per_atom": 61, "magnetic_order": "antiferromagnetic"}, "notes_on_the_results": {"notes": ["Every transition is moved up by 0.91 eV, which makes the least direct gap 1.52 eV, as in HSE06. The band gap in HSE06 is 1.40 eV, and without phonons nothing is absorbed between the two.", "The transition across r²SCAN's least direct gap is weak: its Kane energy 2|p|²/m is 0.05 eV, as a mean over polarisations. No transition at that point up to 3.0 eV higher has a mean Kane energy of 1 eV.", "Some polarisation reaches 1 per μm at 1.52 eV, and at 1.72 eV all of them do, a spread of 0.19 eV. The first polarisation lies at 7° from a and the last at 19° from c, 88° apart.", "Up to 9 eV, the mean ε₂, smoothed by 0.1 eV, has a peak of 11 at 3.4 eV.", "Light of 589 nm lies above the direct gap, so the index there is the real part of a complex one, which we haven't tested and which can change fast with the wavelength. The mean index rises by 0.1840 from 656 to 486 nm, for an Abbe number of 13.0, which doesn't count, since the crystal absorbs at or near those wavelengths.", "Sunlight (AM1.5G) offers 33.1 mA/cm² above the band gap of 1.40 eV, of which a film 500 nm thick on a mirror, with no reflection at its front, absorbs 26.8 by direct transitions. With only the radiative loss of a perfect absorber with that gap, a film's efficiency would be 27.0%. That is as uncertain as the absorption near the edge.", "The shift exceeds the gap that it corrects, so the strength of the absorption near the edge is uncertain. Where that absorption is strong, the index is uncertain too, even at long wavelengths. In a magnet one shift for all transitions is crude, and those within an ion's own shell, which colour many such crystals, are missing. If p, d or f levels of Pa form a band edge, spin–orbit coupling mixes them, which can brighten a weak or forbidden transition, though not one that parity forbids, and can shrink the spread between polarisations. r²SCAN misplaces the f levels of Pa, so the transitions from or to them are unreliable.", "The remaining notes are on the crystal's structure and ground state.", "Without a U, the gap in r²SCAN of a compound with moments on an open d shell can be several times too narrow."]}, "run_times": {"this_property": ["HSE06 single point with band energies (24 atoms, 3×3×3 k-mesh, bands at 12 k-points, spin-polarised): 9.7 min on 16 vCPUs (AMD EPYC).", "r²SCAN single point with independent-particle optics, 2 runs (24 atoms, 144 k-points, spin-polarised): 3.3 min (1 k-point for the optics, 99 empty bands) and 2.1 h (138 empty bands, k·p interpolation between the k-points) on 16 vCPUs (Intel Xeon).", "Together these used 37 vCPU-hours."]}}